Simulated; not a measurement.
{"formula": "CdSe", "space_group": "P6_3mc", "property": "the optical frequencies, with the atoms that move in each", "method": {"name": "lattice dynamics at Γ, starting from the crystal as relaxed in r²SCAN+D4", "program": "our DFT code", "run_in": "r²SCAN+D4", "as_run": ["Our DFT code calculated the vibrations at Γ from displacements in r²SCAN+D4, for the relaxed crystal."], "in_general": "The harmonic frequencies at the zone centre of the primitive cell are calculated in the ground state's own method and magnetic order, for a metal or an insulator. They leave out the longitudinal shift, anharmonicity and the rest of the zone, so they can't show that a crystal is stable. Against 15 or more crystals' measurements, r²SCAN's and HSE06's highest frequency was typically 2 or 3% off, more if soft. Our DFT code gives the force constants, or VASP the forces on displaced atoms, from which our own scripts take them. The scripts impose the crystal's symmetry and the acoustic sum rule, and find the modes."}, "notes": ["Our DFT code calculated the vibrations at Γ from displacements in r²SCAN+D4, for the relaxed crystal."], "structure": {"cell": {"a": 4.324, "c": 7.05}, "sites": [["Cd", "2b", "1/3", "2/3", 0], ["Se", "2b", "1/3", "2/3", 0.3759]], "relaxed_in": "r²SCAN+D4", "starting_structure": "a measured one from the Crystallography Open Database"}, "values": {"lowest_optical_vibration_at_Γ_in_cm⁻¹": 33, "highest_vibration_at_Γ_without_the_longitudinal_shift_in_cm⁻¹": 187}, "notes_on_the_results": {"notes": ["Optical vibrations at Γ in cm⁻¹, each with the element that has the largest share of its kinetic energy: 33 (×2, 65% Cd), 123 (86% Cd), 164 (59% Se), 168 (×2, 59% Se), 172 (×2, 65% Se), 187 (86% Se). In a polar crystal these are the transverse frequencies.", "Each element's frequency in cm⁻¹, if one of its atoms moved in every primitive cell, all in step, with the other atoms held, as a root mean square over sites and directions: Cd 111 and Se 142. The root mean square of all the frequencies at Γ, with the three acoustic ones as zero, is 127 cm⁻¹."]}, "run_times": {"this_calculation": ["Our DFT code, r²SCAN+D4 finite-difference Γ-point phonons with their ground state (4 atoms, 245 k-points): 38 s on 4 vCPUs (Intel Xeon).", "Our DFT code, r²SCAN+D4 finite-difference Γ-point phonons with their ground state (4 atoms, 1,008 k-points): 83 s on 16 vCPUs (Intel Xeon).", "Together these used 25 vCPU-minutes."]}}